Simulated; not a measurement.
{"formula": "Sr4AuIn", "space_group": "C2/c", "property": "plasma frequency and Fermi velocity", "method": {"name": "r²SCAN", "program": "The DFT code and BoltzTraP2 26.3.1", "known_error": "In our tests on 28 metals, its plasma frequencies missed the measured ones by 13% in the median and were mostly too high, most of all in the magnets Fe and FeSn, at 1.7 and 2.6 times the measured."}, "notes": ["BoltzTraP2 interpolated the bands from 2575 irreducible k-points. The sums over the Fermi surface are at 300 K, without spin–orbit coupling. The plasma frequency is Drude's, unscreened. All electrons are taken to have one mean free path λ, which isn't calculated. Correlations that make electrons heavier are left out."], "structure": {"cell": {"a": 10.276, "b": 15.162, "c": 7.382, "beta": 123.34}, "sites": [["Sr", "8f", 0.1207, 0.1782, 0.0872], ["Sr", "8f", 0.2062, 0.4423, 0.2769], ["Au", "4e", 0, 0.0036, 0.25], ["In", "4e", 0, 0.6345, 0.25]], "relaxed_in": "r²SCAN", "starting_structure": "a calculated one from the Alexandria database"}, "values": {"plasma_frequency_eV": 2.16, "rms_fermi_velocity_1e5_m_per_s": 2.95, "resistivity_times_mean_free_path_1e-16_ohm_m2": 33.7, "lowest_plasma_frequency_eV": 1.96, "highest_plasma_frequency_eV": 2.29, "resistivity_times_mean_free_path_along_best_axis_1e-16_ohm_m2": 30.6, "resistivity_times_mean_free_path_along_worst_axis_1e-16_ohm_m2": 37.1}, "ground_state": {"method": "r²SCAN", "program": "dft", "energy_above_hull_meV_per_atom": 64, "magnetic_order": "none"}, "notes_on_the_results": {"notes": ["The plasma frequency is 2.29 eV along [10−1], 2.22 at 21° from [101] and 1.96 along b, with a root mean square of 2.16. On their own k-mesh, these sums have 0.83 states per eV and atom at the Fermi level.", "The resistivity times λ is 30.6 × 10⁻¹⁶ Ω m² at 13° from the normal to the bc plane, 34.0 at 13° from c and 37.1 along b, with a harmonic mean of 33.7."]}, "run_times": {"this_property": ["r²SCAN single point with band energies, 10 runs (12 atoms, 105 k-points): from 22 s (bands at 54 k-points) to 2.1 min (bands at 1,288 k-points) on 16 vCPUs (Intel Xeon), summing to 12 min.", "BoltzTraP2, band interpolation and Boltzmann transport, 5 runs (12 atoms, 9 bands): from 3 s (54 irreducible k-points) to 37 s (2,575 irreducible k-points) on 4 vCPUs (AMD EPYC), summing to 52 s.", "Together these used 3.4 vCPU-hours."]}}